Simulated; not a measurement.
{"formula": "KSbS2", "space_group": "C2/c", "property": "spin–orbit splittings at the band edges", "method": {"name": "r²SCAN with spin–orbit coupling", "program": "dft", "known_error": "In our tests on 11 semiconductors with no atom heavier than tellurium, r²SCAN's split-off energies were typically 5% under the measured ones (in Carrier and Wei, arXiv:cond-mat/0403409), while its gaps are usually too narrow, and its spin splittings have had only one test against measurement (Sakano et al., arXiv:1205.3005)."}, "notes": ["The bands, and so the gap, were made self-consistent with spin–orbit coupling, with no atom moved.", "The crystal has an inversion, which with time reversal keeps every level twofold, so no band's spins are split.", "Coordinates of k are in the reciprocal axes of the conventional cell.", "The remaining notes are on the crystal's structure and ground state.", "The gap in r²SCAN+rVV10 is typically 20 to 30% too narrow, by our tests."], "structure": {"cell": {"a": 8.845, "b": 8.908, "c": 6.871, "beta": 122.15}, "sites": [["K", "4e", 0, 0.14, 0.25], ["Sb", "4e", 0, 0.5962, 0.25], ["S", "8f", 0.2037, 0.425, 0.2235]], "relaxed_in": "r²SCAN+rVV10", "starting_structure": "a calculated one from the Materials Project"}, "values": {"r²SCAN_gap_without_the_coupling_eV": 1.75, "r²SCAN_gap_with_the_coupling_eV": 1.7, "valence_top_at": "zone-boundary point k = (0, 1, 0)", "conduction_bottom_at": "near k = (0.02, 1, −0.15)", "valence_spin_splitting_meV": 0, "valence_spin_splitting_coefficient_α_eV_Å": 0, "conduction_spin_splitting_meV": 0, "conduction_spin_splitting_coefficient_α_eV_Å": 0}, "measured": ["Measured: band gap 1.67 eV (polycrystal, 300 K, database entry flagged as not calculated)."], "ground_state": {"method": "r²SCAN+rVV10", "program": "dft", "energy_above_hull_meV_per_atom": 0, "magnetic_order": "none"}, "notes_on_the_results": {"notes": ["Without the coupling, neither edge is a threefold level that lies clear of the other bands, so no split-off energy is given."]}, "run_times": {"this_property": ["r²SCAN single point, 2 runs (8 atoms): 7 s (36 k-points) and 11 s (175 k-points) on 4 vCPUs (AMD EPYC).", "r²SCAN single point with band energies, 3 runs (8 atoms, 36 k-points): from 9 s (bands at 25 k-points) to 12 s (bands at 98 k-points) on 4 vCPUs (AMD EPYC), summing to 30 s.", "r²SCAN+SOC single point with band energies (8 atoms, 36 k-points, with a search for the band edges over many further k-points): 15 s on 16 vCPUs (AMD EPYC).", "Together these used 7.2 vCPU-minutes."]}}